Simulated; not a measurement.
{"formula": "Zr3SiC2", "space_group": "P6_3/mmc", "property": "electric field gradients and quadrupole couplings", "method": {"name": "r²SCAN", "program": "dft", "known_error": "In our tests on 74 crystals, 83 quadrupole couplings of various elements lay typically 10% from the measured ones, and within 25% four times in five, though small ones can be far off."}, "notes": ["The gradients are for atoms at rest. Vzz is the tensor's principal value of largest size. A coupling is the size of eQVzz/h, for the isotope's tabulated quadrupole moment Q (Stone, IAEA, INDC(NDS)-0833, 2021). A site's number counts its element's sites in the structure's order."], "caution": "Some of these results are doubtful; see the notes after them.", "values": {"sites": {"Zr1": {"Vzz_1e21_V_per_m2": -0.65, "asymmetry": 0.0, "Vzz_axis": "along c", "isotope": "91Zr", "quadrupole_coupling_size_MHz": 2.75, "highest_NQR_line_MHz": 0.826}, "Zr2": {"Vzz_1e21_V_per_m2": 1.67, "asymmetry": 0.0, "Vzz_axis": "along c", "isotope": "91Zr", "quadrupole_coupling_size_MHz": 7.12, "highest_NQR_line_MHz": 2.14}, "Si": {"Vzz_1e21_V_per_m2": -8.45, "asymmetry": 0.0}, "C": {"Vzz_1e21_V_per_m2": 0.27, "asymmetry": 0.0}}}, "structure": {"cell": {"a": 3.345, "c": 18.844}, "sites": [["Zr", "2a", 0, 0, 0], ["Zr", "4f", "1/3", "2/3", 0.1387], ["Si", "2b", 0, 0, 0.25], ["C", "4f", "1/3", "2/3", 0.5743]], "relaxed_in": "r²SCAN", "starting_structure": "a calculated one from the Alexandria database"}, "ground_state": {"method": "r²SCAN", "program": "dft", "energy_above_hull_meV_per_atom": 76, "magnetic_order": "none"}, "notes_on_the_results": {"notes": ["At Si and C, a coarser mesh of k-points may change the gradient by up to a quarter, or by 0.04 × 10²¹ V/m² where it is small."]}, "run_times": {"this_property": ["r²SCAN single point with electric field gradients (12 atoms, 1,444 k-points): 8 s on 16 vCPUs (AMD EPYC).", "r²SCAN single point with electric field gradients (12 atoms, 675 k-points): 14 s on 4 vCPUs (AMD EPYC).", "Together these used 3.1 vCPU-minutes."]}}